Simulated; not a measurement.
{"formula": "Ba6PdSe5", "space_group": "C2/m", "property": "spin–orbit splittings at the band edges", "method": {"name": "r²SCAN with spin–orbit coupling", "program": "dft", "known_error": "In our tests on 11 semiconductors with no atom heavier than tellurium, r²SCAN's split-off energies were typically 5% under the measured ones (in Carrier and Wei, arXiv:cond-mat/0403409), while its gaps are usually too narrow, and its spin splittings have had only one test against measurement (Sakano et al., arXiv:1205.3005)."}, "notes": ["The bands, and so the gap, were made self-consistent with spin–orbit coupling, with no atom moved.", "The crystal has an inversion, which with time reversal keeps every level twofold, so no band's spins are split.", "Coordinates of k are in the reciprocal axes of the conventional cell.", "The remaining notes are on the crystal's structure and ground state.", "The gap in r²SCAN+rVV10 is typically 20 to 30% too narrow, by our tests."], "structure": {"cell": {"a": 8.066, "b": 13.97, "c": 8.066, "beta": 109.47}, "sites": [["Ba", "4i", 0.2478, 0, 0.7514], ["Ba", "8j", 0.2482, 0.1654, 0.2485], ["Pd", "2a", 0, 0, 0], ["Se", "2d", 0, 0.5, 0.5], ["Se", "4g", 0, 0.3335, 0], ["Se", "4h", 0, 0.1678, 0.5]], "relaxed_in": "r²SCAN+rVV10", "starting_structure": "a calculated one from the Alexandria database"}, "values": {"r²SCAN_gap_without_the_coupling_eV": 1.94, "r²SCAN_gap_with_the_coupling_eV": 1.94, "valence_top_at": "zone-boundary point k = (0, 0, 0.5)", "conduction_bottom_at": "zone-boundary point k = (0, 1, 0)", "valence_spin_splitting_meV": 0, "valence_spin_splitting_coefficient_α_eV_Å": 0, "conduction_spin_splitting_meV": 0, "conduction_spin_splitting_coefficient_α_eV_Å": 0}, "ground_state": {"method": "r²SCAN+rVV10", "program": "dft", "energy_above_hull_meV_per_atom": 41, "magnetic_order": "none"}, "notes_on_the_results": {"notes": ["Without the coupling, neither edge is a threefold level that lies clear of the other bands, so no split-off energy is given."]}, "run_times": {"this_property": ["r²SCAN single point, 2 runs (12 atoms): 12 s (3×3×3 k-mesh) and 24 s (96 k-points) on 4 vCPUs (AMD EPYC).", "r²SCAN single point with band energies, 2 runs (12 atoms, 3×3×3 k-mesh): 14 s (bands at 76 k-points) and 15 s (bands at 75 k-points) on 16 vCPUs (AMD EPYC).", "r²SCAN single point with band energies (12 atoms, 3×3×3 k-mesh, bands at 34 k-points): 22 s on 4 vCPUs (AMD EPYC).", "r²SCAN+SOC single point with band energies (12 atoms, 3×3×3 k-mesh, with a search for the band edges over many further k-points): 35 s on 16 vCPUs (AMD EPYC).", "Together these used 21 vCPU-minutes."]}}